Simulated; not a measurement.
{"formula": "Cr2CoB2", "space_group": "Cmmm", "property": "electric field gradients and quadrupole couplings", "method": {"name": "r²SCAN", "program": "dft", "known_error": "In our tests on 74 crystals, none a known magnet or with a U, 83 quadrupole couplings lay typically 10% from the measured ones, but small ones can be far off, and in four salts with nearly degenerate d orbitals Fe's Mössbauer splittings were mostly 1.6 to 3 times too large."}, "notes": ["The gradients are for atoms at rest. Vzz is the tensor's principal value of largest size. A coupling is the size of eQVzz/h, for the isotope's tabulated quadrupole moment Q (Stone, IAEA, INDC(NDS)-0833, 2021).", "The gradients are those of the magnetic state, whose order, uneven filling of the orbitals or slight distortion can give a site a gradient or an asymmetry that the structure's symmetry forbids. Where it makes a site's atoms differ, the largest is given. An NQR line leaves out the hyperfine field of that order, which would split it.", "The remaining notes are on the crystal's structure and ground state.", "r²SCAN puts the magnetic metals Cr, Fe and Co too low in energy beside many of their compounds, so one that has been made can seem unstable, most of all where that element is among its competing phases.", "r²SCAN can give a metal moments that are too large, or that the real one lacks, and can choose the wrong order."], "caution": "Some of these results are doubtful; see the notes after them.", "values": {"sites": {"Cr": {"Vzz_1e21_V_per_m2": -0.32, "asymmetry": 0.94, "isotope": "53Cr", "quadrupole_coupling_size_MHz": 1.15, "highest_NQR_line_MHz": 0.655}, "Co": {"Vzz_1e21_V_per_m2": -2.61, "asymmetry": 0.03, "isotope": "59Co", "quadrupole_coupling_size_MHz": 26.5, "highest_NQR_line_MHz": 5.68}, "B": {"Vzz_1e21_V_per_m2": -0.02}}}, "structure": {"cell": {"a": 2.92, "b": 10.54, "c": 2.939}, "sites": [["Cr", "4i", 0, 0.1408, 0], ["Co", "2c", 0.5, 0, 0.5], ["B", "4j", 0, 0.2963, 0.5]], "relaxed_in": "r²SCAN", "starting_structure": "a calculated one from the Open Quantum Materials Database"}, "ground_state": {"method": "r²SCAN", "program": "dft", "energy_above_hull_meV_per_atom": 39, "magnetic_order": "ferromagnetic"}, "notes_on_the_results": {"notes": ["By Löwdin's projections, B's p orbital along the axis of Vzz holds 0.92 electrons, and the two across it 0.89 each on average. These counts move charge from anions to cations, so they compare only between sites with like neighbours, and to about 0.03 electron. In our tests an imbalance of under 0.2 electron followed the gradient poorly.", "At Cr and Co, a coarser mesh of k-points may change the gradient by up to a quarter, or by 0.04 × 10²¹ V/m² where it is small.", "At B the asymmetry comes out as 0.16, with Vzz along c, and 11B's coupling and highest NQR line as 0.021 and 0.01 MHz. Only Vzz is given as a value, and it shows only that the gradient is near zero, since in a metal so small a one may be mostly the k-mesh's noise.", "Where the asymmetry is near 1, Vzz's sign and axis say little."]}, "run_times": {"this_property": ["r²SCAN single point with electric field gradients, 2 runs (5 atoms, spin-polarised): 30 s (3,960 k-points) and 54 s (9,072 k-points) on 16 vCPUs (Intel Xeon).", "r²SCAN single point (5 atoms, 1,944 k-points, spin-polarised): 1.9 min on 4 vCPUs (Intel Xeon).", "Together these used 30 vCPU-minutes."]}}